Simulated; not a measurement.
{"formula": "C6H16Cl2N2", "space_group": "P2_1/c", "property": "lattice thermal conductivity", "of": {"temperature_K": 300}, "method": {"name": "the phonons' Boltzmann equation with three-phonon, four-phonon and isotope scattering, and wave-like tunnelling between branches, on forces from r²SCAN+rVV10", "program": "The DFT code, phono3py 4.13 and FourPhonon 1.3, with our own scripts for the force constants", "known_error": "In our tests near 300 K, some in PBEsol, crystals that were too anharmonic for this method or had imaginary modes came out at 0.3 to 4 times the measured value."}, "notes": ["An element's sites are numbered in the order in which the structure lists them.", "Wavevectors q are in the reciprocal axes of the conventional cell.", "The remaining notes are on the crystal's structure and ground state.", "In a crystal of molecules, the gap in r²SCAN+rVV10 was typically 35 to 45% narrower than by G₀W₀ in our tests."], "caution": "Some of these results are doubtful; see the notes after them.", "structure": {"cell": {"a": 5.194, "b": 14.756, "c": 7.364, "beta": 123.01}, "sites": [["C", "4e", 0.1667, 0.0847, 0.0888], ["C", "4e", 0.1821, 0.5824, 0.5362], ["C", "4e", 0.3059, 0.5052, 0.7004], ["H", "4e", 0.2021, 0.2213, 0.1816], ["H", "4e", 0.2069, 0.1493, 0.3573], ["H", "4e", 0.2372, 0.1019, -0.0226], ["H", "4e", 0.2507, 0.5728, 0.4205], ["H", "4e", 0.2448, 0.5179, 0.8192], ["H", "4e", 0.2782, 0.6468, 0.6191], ["H", "4e", 0.5227, 0.1596, 0.3473], ["H", "4e", 0.4436, 0.0031, 0.7121], ["N", "4e", 0.284, 0.1583, 0.2543], ["Cl", "4e", 0.0095, 0.1517, 0.5438]], "relaxed_in": "r²SCAN+rVV10", "starting_structure": "a measured one from the Crystallography Open Database"}, "values": {"conductivity_W_per_m_K": null}, "ground_state": {"method": "r²SCAN+rVV10", "program": "dft", "energy_above_hull_meV_per_atom": 62, "magnetic_order": "none"}, "notes_on_the_results": {"notes": ["The conductivity isn't settled, since the calculation gives its phonons a mean width of 16.8% of their frequencies, counting none as over 100%, which is too wide for the method, whose limit is 8%. That width may be the method's error, since the crystal has stiff bonds, with phonons up to 3131 cm⁻¹, and where such bonds swing, as in a molecular ion, this method can overstate four-phonon scattering. Without four-phonon scattering, whose calculated rates are unsure once they are so high, the mean width would be 4.6%. The fitted force constants give no imaginary phonon.", "Much of the heat would pass by tunnelling between modes, which this method overestimates in a crystal of weakly bound layers, chains or molecules. The solution itself came to 1.84 W/(m K), as a mean over directions. That and the figures below may be far off, and count as no values. In our tests, crystals that were too anharmonic mostly came out at 0.4 to 0.9 times their measured conductivities, but CuI at 4 times. The force constants were fitted to the forces in 70 randomly displaced supercells, with Born charges found by perturbation theory with r²SCAN.", "By direction, the solution came to 2.28 W/(m K) along a, 1.33 along b and 2.78 along c, and its principal values are 1.24, 1.33 and 2.95. The lowest lies 18° from the normal to b and c. The lowest isn't settled, since much of it is tunnelling between modes, which this method overestimates across weakly bound layers or chains. The middle principal value, 1.33, may be too high, since 87% of it is tunnelling between modes, which this method overestimates across weakly bound chains or molecules.", "The heat capacity is 1.44 MJ/(m³ K). In displacements as large as classical thermal motion's, the cubic forces are 13% of the harmonic ones. The strongest bonds set that figure, which says little of a loosely held atom. Over all the modes, most of which carry little heat, the phonons' widths are on average 16.8% of their frequencies, and would be 4.6% without four-phonon scattering. Four-phonon collisions make 30% of the scattering of those that carry the heat.", "Half of the heat is carried by phonons below 53 cm⁻¹, and nine tenths below 145, in a spectrum that reaches 3131 and whose widest gap runs from 1655 to 2997. Half is carried by free paths of over 2.6 nm, in modes that hold 1.4% of the heat capacity. Half is carried by phonons that are faster than 1.7 km/s, and half by those that live longer than 1.5 ps. These medians follow whichever modes still carry the heat, so more scattering can raise them.", "By frequency, in steps of 20 cm⁻¹ from zero, the shares of the heat are 8, 20, 34, 14, 2, 3, 8, 4, 2 and 1%, with 4% above 200. By branch, counted from the lowest at each wavevector, the first 6 carry 12, 16, 6, 13, 11 and 7%, and the other 150 together 34%.", "These are the 8 modes with the largest shares of the heat on this mesh of 75 wavevectors, each with its number of equivalent wavevectors, its frequency, speed and lifetime, and their joint share: branch 5 at q = (0, 1/3, 1/5), ×4, 53 cm⁻¹, 2.9 km/s, 2.6 ps, 7.4%; branch 4 at q = (0, 0, 1/5), ×2, 46 cm⁻¹, 3.5 km/s, 2.8 ps, 7.2%; branch 2 at q = (0, 1/3, 0), ×2, 16 cm⁻¹, 2.1 km/s, 8.4 ps, 5.1%; branch 2 at q = (0, 0, 1/5), ×2, 24 cm⁻¹, 2.2 km/s, 3.6 ps, 3.8%; branch 6 at q = (1/5, 0, −1/5), ×2, 54 cm⁻¹, 3.0 km/s, 1.5 ps, 3.5%; branch 2 at q = (0, 1/3, 1/5), ×4, 29 cm⁻¹, 1.8 km/s, 2.6 ps, 2.9%; branch 1 at q = (1/5, 0, −1/5), ×2, 19 cm⁻¹, 1.7 km/s, 3.5 ps, 2.5%; branch 1 at q = (1/5, 1/3, −1/5), ×4, 23 cm⁻¹, 1.8 km/s, 1.9 ps, 2.4%. The modes nearest Γ also stand for the longer waves that the mesh misses, so their shares, and those of the lowest frequencies, depend on the mesh. The four-phonon rates are sampled at random, so the lifetime and share of a mode that is scattered mostly that way can be far off.", "It would be 11% higher without four-phonon scattering, the same with one isotope of each element, and the same by relaxation times, which treat every collision as resisting the flow. Tunnelling between modes gives 88% of it, or 1.6 W/(m K), which is left out of the shares of the heat above. In grains of 100 nm, whose walls scatter every phonon, it is 1.83 W/(m K), or 99% as much. That includes 1.6 W/(m K) of tunnelling, which was calculated again with the walls' scattering added to the modes' widths. Of the heat in those grains, tunnelling aside, half is carried below 53 cm⁻¹ and nine tenths below 146, and the lowest three branches carry 33%. Tunnelling isn't calculated again for the mean values without four-phonon scattering and with one isotope of each element, but is held at 1.6 W/(m K).", "By the fitted force constants, the lowest optical mode at Γ is 31 cm⁻¹, moving the atoms mostly along a, with 42% of its kinetic energy on C (15% on C3 and 14% on C2), 36% on Cl and 13% on N; and the lowest mode of the waves that double the cell, at q = (0, 1/2, 0), is 16 cm⁻¹, moving the atoms mostly along c, with 38% of its kinetic energy on Cl, 38% on C (13% on C2 and 12% on C1) and 15% on N. Under 40 cm⁻¹ the fit can be off by tens of cm⁻¹, and can hide a weak instability. A mode can be low because its atoms are heavy, so these shares needn't show which atom is held most loosely.", "At 300 K its phonons are strongly damped. Heat then also shifts their frequencies, which is left out, and can change the value by a third or more. The widths and the four-phonon share may be too high, and the conductivity too low, since the crystal has stiff bonds, with phonons up to 3131 cm⁻¹, and where such bonds swing, as in a molecular ion, this method can overstate four-phonon scattering. Hydrogen's zero-point motion is large, and its effect on the force constants is left out. In our test, r²SCAN gave LiH 1.5 times its measured conductivity, and NaH 3 times a pressed pellet's.", "In its harmonic spectrum, by frozen waves, a mode at Γ or on the zone's boundary is too soft, beside the calculation's noise, to be sure of its frequency or that it's real."]}, "run_times": {"this_property": ["Drawing of randomly displaced supercells: 8 s on 4 vCPUs (AMD EPYC).", "r²SCAN+rVV10 single point, 74 runs: from 9 s (156 atoms, 2 k-points) to 44 s (260 atoms, 6 k-points) on 16 vCPUs (Intel Xeon), summing to 20 min.", "r²SCAN DFPT permittivity and Born charges with their ground state (52 atoms, 20 k-points, further k-points of its own for the field's response): 23 s on 16 vCPUs (Intel Xeon).", "phono3py and FourPhonon, phonon Boltzmann transport with three-phonon scattering and randomly sampled four-phonon processes, after a fit of force constants to given forces (52 atoms, 75 three-phonon q-points): 32 min on 16 vCPUs (AMD EPYC).", "Together these used 14 vCPU-hours."]}}